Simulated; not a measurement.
{"formula": "C6H8ClCuN2", "space_group": "C2/c", "property": "surface energy and band edges", "of": {"face": "(1 0 0)", "termination": "2 H, with H at 0.75 Å beneath it as cut"}, "method": {"name": "r²SCAN+rVV10 on a slab, with HSE06 for the band edges that are marked so", "program": "dft", "known_error": "In our tests on ten faces, ionisation energies were on average 0.4 eV off in HSE06 and 0.8 in r²SCAN, and up to 1.1 and 1.7 too low (MgO), and seven faces' affinities 0.3 and 0.4 eV off on average, and up to 0.9 and 1.2; the surface energy is untested."}, "notes": ["Layers, chains or molecules can stay where the learned potential left them, with forces under the limit, so the outer atoms' moves are unsure.", "The cut isn't flat, but goes round some atoms.", "The cut breaks no bond between nearest neighbours.", "The slab is bare and stoichiometric. A learned potential (PET-OMat) chose its cut and starting positions, from which r²SCAN+rVV10 relaxed it, with its middle held. A reconstruction may have been missed.", "The remaining notes are on the crystal's structure and ground state.", "r²SCAN binds monovalent Cu in halides too weakly against divalent Cu and the metal, by 0.3 to 0.5 eV for each Cu atom in our tests against measurement. So it makes the real CuCl, CuBr and CuI unstable, and halides with less Cu too stable.", "r²SCAN+rVV10 puts Cu's and Ag's filled d levels too high, so such a compound's gap is typically 0.6 to 1.1 eV too narrow, and can close."], "structure": {"cell": {"a": 18.705, "b": 6.97, "c": 12.394, "beta": 118.03}, "sites": [["N", "8f", 0.1305, 0.0889, 0.0436], ["N", "8f", 0.1385, 0.061, 0.7577], ["H", "8f", 0.0083, 0.2374, 0.0888], ["H", "8f", -0.007, 0.3233, 0.6074], ["H", "8f", 0.0378, 0.0787, 0.3493], ["H", "8f", 0.0816, 0.3972, 0.7406], ["H", "8f", 0.0706, 0.4462, 0.5929], ["H", "8f", 0.0851, 0.2983, 0.4173], ["H", "8f", 0.196, 0.3192, 0.1497], ["H", "8f", 0.2014, 0.189, 0.3413], ["Cu", "8f", 0.1623, 0.1529, 0.9181], ["C", "8f", 0.049, 0.1787, 0.4232], ["C", "8f", 0.0589, 0.3412, 0.6482], ["C", "8f", 0.0937, 0.0777, 0.5423], ["C", "8f", 0.0985, 0.1547, 0.6504], ["C", "8f", 0.168, 0.1835, 0.1507], ["C", "8f", 0.1714, 0.1111, 0.2559], ["Cl", "8f", 0.1996, 0.4784, 0.9585]], "relaxed_in": "r²SCAN+rVV10", "starting_structure": "a measured one from the Crystallography Open Database", "slab": {"atoms": 216, "thickness_A": 24.8, "surface_cell": {"a": 6.97, "b": 12.39, "gamma": 90.0}}}, "values": {"surface_energy_J_per_m2": 0.13, "cleavage_energy_meV_per_A2": 16.5, "ionisation_energy_eV": 3.86, "electron_affinity_eV": 2.36, "ionisation_energy_hse06_eV": 4.56, "electron_affinity_hse06_eV": 2.0, "gap_at_face_eV": 1.49, "tensile_surface_stress_averaged_over_directions_N_per_m": 0.1, "outer_atoms_move_out_from_slab_middle_A": {"H": {"least": -0.05, "greatest": 0.06}}}, "ground_state": {"method": "r²SCAN+rVV10", "program": "dft", "energy_above_hull_meV_per_atom": 190, "magnetic_order": "none"}, "notes_on_the_results": {"notes": ["Another cut of this face gives 0.22 J/m².", "The remaining notes are on the crystal's structure and ground state.", "Its volume ends 5% smaller than in the measured structure from which it began. The calculation leaves out thermal and zero-point expansion."]}, "run_times": {"this_property": ["The learned potential PET-OMat, first guess at the structure, which DFT may not use (72 atoms): 28 s on 4 vCPUs (AMD EPYC).", "The learned potential PET-OMat, screening and relaxations of candidate slabs, 6 runs: from 9 s (at most 128 atoms) to 16 min (at most 200 atoms, 6 faces) on 16 vCPUs, summing to 30 min.", "r²SCAN+rVV10 relaxation in a fixed cell, 9 runs (cell with vacuum): from 35 s (144 atoms, 6 k-points, 7 steps) to 4.3 min (144 atoms, 4 k-points, 22 steps) on 16 vCPUs, summing to 22 min.", "r²SCAN+rVV10 single point, 15 runs: from 10 s (144 atoms, 2 k-points, cell with vacuum) to 4.2 min (216 atoms, 6 k-points, cell with vacuum) on 16 vCPUs, summing to 15 min.", "r²SCAN+rVV10 single point with band energies, 6 runs: from 10 s (72 atoms, 30 k-points, bands at 1 k-point) to 4.2 min (216 atoms, 6 k-points, bands at 14 k-points, cell with vacuum) on 16 vCPUs, summing to 11 min.", "HSE06 single point with band energies (72 atoms, 16 k-points, bands at 1 k-point): 30 s on 32 vCPUs (AMD EPYC).", "HSE06 single point, 3 runs (144 atoms, 2 k-points, cell with vacuum): 53 s to 2.9 min each on 16 vCPUs, summing to 4.9 min.", "Together these used 22 vCPU-hours.", "These runs were for 5 cuts of its faces together."]}}